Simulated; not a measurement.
{"material": "Al₃Sc(111) on KBr(001) (rock salt structure)", "family": "metal films on oxides and halides", "design": {"metal": "Al3Sc(111)", "substrate": "KBr(001)"}, "interface": "Al₃Sc(111) on KBr(001) (rock salt structure)", "metal_structure": "L1₂", "model": "A clean film on a clean face, at 0 K. It is strained to a common cell with at least six of its atoms to a layer, and never to a smaller one or a multiple of that, even where the two lattices match, so it usually meets the face at many different sites. The work of adhesion is the work to part them, or twice the metal's surface energy if that is less. The contact angle follows from it by the Young–Dupré equation.", "method": "r²SCAN+rVV10 with PAW, in the DFT code. The learned potential PET-MAD searched for the face's reconstruction and the film's placing, and DFT relaxed the lowest that it found, with the ceramic's lower half held and the film's outer layers rigid. There is no dipole correction. Each material's crystal, the ceramic's surface energy and the metal's were calculated once beforehand, and aren't among this design's timed runs. The crystals are from the DFT code, and a surface energy whose method isn't given above is from the DFT code.", "check_against_measurements": {"summary": "The work of adhesion was compared with published wetting, mostly read at second hand (Harding 1970, Ogino 1973, Li 1992, Gladkikh 2015, and others). Nearly all is of liquid drops, whose works were divided by 0.78, the median ratio of the liquids' measured tensions to the calculated surface energies. On 46 pairs, changes were 0.73 J/m² off, against 0.84 for predicting none, but changes of substrate alone were no better than predicting none, and Fe, Co and Ni on silica came out about 1 J/m² too low. So the least change is supported only for a change of metal. A single contact angle, fitted to all pairs, does better, at 0.60. Pairs that reacted in the laboratory were left out, though some are allowed here, such as Ti on MgO. The angle was not scored, and the height and the barrier are unchecked. Three pairs that were found later, on Y₂O₃ and BaTiO₃, were missed by 0.4 to 0.6 J/m², and leave those figures nearly as they are. Only 16 of the listed crystals were compared, so the rest are unchecked, as are films of Sb, Bi and compounds.", "properties": {"work of adhesion": {"bar": "missed, with an error in a change of 0.73 J/m² where at most 0.45 was allowed, and 73% of signs right where 80% were needed", "least_change_taken_as_resolved": "0.8 J/m²"}}, "failed": {"a work of adhesion's change between two substrates": "an error in a change of 0.68 J/m², against a bar of 0.45 and 0.60 for predicting no change"}}, "warnings": ["To fit the cell, the film is strained by over 7% in one direction, far more than a thick film would hold. The work to part is that strained film's, while the metal's surface energy, which sets the contact angle and caps the work of adhesion, is the unstrained one.", "The film is perfectly ordered, and none of its elements is let gather at a face. Its contact angle is only formal."], "caution": "Some of these results are doubtful; see the notes after them.", "work_of_adhesion_J_per_m2": 0.37, "work_to_part_J_per_m2": 0.37, "work_to_part_before_sides_relax_J_per_m2": 0.46, "work_to_part_by_PET_MAD_J_per_m2": 0.19, "given_back_as_sides_relax_J_per_m2": {"film": 0.06, "ceramic": 0.03}, "contact_angle_degrees": 139, "metal_surface_energy_J_per_m2": 1.5, "ceramic_surface_energy_mean_of_both_faces_J_per_m2": 0.19, "first_layer_above_highest_ceramic_atom_angstrom": 3.08, "first_layer_to_nearest_ceramic_atom": {"Al–Br": {"least_angstrom": 3.47, "mean_angstrom": 4.0, "film_atoms": 9, "film_atoms_near_the_least": 2, "near_means_within_angstrom": 0.35}, "Al–K": {"least_angstrom": 3.53, "mean_angstrom": 3.82, "film_atoms": 9, "film_atoms_near_the_least": 6, "near_means_within_angstrom": 0.35}, "Sc–Br": {"least_angstrom": 2.96, "mean_angstrom": 3.41, "film_atoms": 3, "film_atoms_near_the_least": 2, "near_means_within_angstrom": 0.35}, "Sc–K": {"least_angstrom": 4.15, "mean_angstrom": 4.22, "film_atoms": 3, "film_atoms_near_the_least": 3, "near_means_within_angstrom": 0.35}}, "in_the_top_angstrom_of_a_cell_of_the_bare_face": "1 Br and 1 K", "area_angstrom2": 85.5, "film_principal_strains": [0.0682, -0.0749], "angle_as_laid_between_film_shortest_in_plane_bond_and_face_shortest_repeat_degrees": 0.0, "k_mesh": [3, 3, 1], "electron_barrier_with_HSE06_edges_eV": 2.05, "ceramic_HSE06_gap_on_its_mesh_eV": 5.69, "barrier_range_over_the_middle_atoms_eV": 0.37, "barrier_definition": "The bulk's HSE06 conduction edge, lined up on the electrostatic potential at the slab's middle atoms, less the slab's r²SCAN+rVV10 Fermi level. The range is the span of those atoms' line-ups. That span is between single sites of a thin, relaxed slab, and isn't the mean's error. In 173 test designs the innermost atoms alone moved the mean by at most about 0.25 eV.", "crystals": ["KBr is indexed in Fm-3m, with a = 6.537 Å, as DFT relaxed it. It started from the Crystallography Open Database's entry 9008650, which PET-MAD relaxed first.", "Al₃Sc is indexed in Pm-3m, with a = 4.079 Å, as DFT relaxed it. It started from the Materials Project's entry mp-2121, which PET-MAD relaxed first."], "structure_relaxed_by_PET_MAD": {"cell_angstrom": [[-9.244, 0.0, 0.0], [-4.622, -9.244, 0.0], [0.0, 0.0, 28.212]], "elements": ["Br", "Br", "Br", "Br", "K", "K", "K", "K", "Br", "Br", "Br", "Br", "K", "K", "K", "K", "Br", "Br", "Br", "Br", "K", "K", "K", "K", "Al", "Al", "Al", "Al", "Al", "Al", "Al", "Al", "Al", "Sc", "Sc", "Sc", "Al", "Al", "Al", "Al", "Al", "Al", "Al", "Al", "Al", "Sc", "Sc", "Sc", "Al", "Al", "Al", "Al", "Al", "Al", "Al", "Al", "Al", "Sc", "Sc", "Sc", "Al", "Al", "Al", "Al", "Al", "Al", "Al", "Al", "Al", "Sc", "Sc", "Sc"], "positions_angstrom": [[-6.933, -2.315, 5.5], [-2.311, -2.315, 5.5], [-6.933, -6.937, 5.5], [-11.555, -6.937, 5.5], [-9.242, -4.628, 5.517], [-4.62, -4.628, 5.517], [-4.62, -0.006, 5.517], [-9.242, -0.006, 5.517], [-9.244, -4.622, 8.8], [-4.622, -4.622, 8.8], [-4.622, 0.0, 8.8], [0.0, 0.0, 8.8], [-6.933, -2.311, 8.8], [-2.311, -2.311, 8.8], [-6.933, -6.933, 8.8], [-11.555, -6.933, 8.8], [-6.923, -2.415, 12.548], [-2.352, -2.258, 11.959], [-6.954, -6.98, 11.98], [-11.551, -6.693, 12.552], [-9.238, -4.576, 12.086], [-4.662, -4.619, 12.091], [-9.286, -9.207, 12.174], [-13.873, -9.227, 12.213], [-16.434, -12.138, 15.492], [-16.435, -5.965, 15.52], [-11.812, -9.07, 15.606], [-14.057, -10.74, 15.645], [-18.646, -13.833, 15.643], [-9.402, -7.688, 15.672], [-14.041, -13.526, 15.641], [-14.059, -7.368, 15.651], [-18.644, -10.428, 15.666], [-16.266, -9.05, 15.65], [-11.635, -12.114, 15.419], [-11.634, -6.02, 15.438], [-17.94, -9.058, 17.995], [-13.31, -12.148, 17.947], [-13.307, -5.964, 17.952], [-15.652, -7.448, 17.953], [-11.049, -10.563, 17.924], [-15.663, -13.638, 17.902], [-15.651, -10.661, 17.954], [-20.285, -13.716, 17.907], [-11.048, -7.554, 17.932], [-8.756, -5.98, 18.028], [-13.386, -9.056, 18.048], [-17.998, -12.134, 18.024], [-14.942, -9.058, 20.356], [-19.564, -12.139, 20.356], [-10.32, -5.976, 20.356], [-17.253, -10.598, 20.356], [-12.631, -13.68, 20.356], [-12.631, -7.517, 20.356], [-17.253, -7.517, 20.356], [-12.631, -10.598, 20.356], [-17.253, -13.68, 20.356], [-14.942, -12.139, 20.356], [-14.942, -5.976, 20.356], [-10.32, -9.058, 20.356], [-16.482, -12.139, 22.712], [-16.482, -5.976, 22.712], [-11.86, -9.058, 22.712], [-14.171, -10.598, 22.712], [-18.794, -13.68, 22.712], [-9.549, -7.517, 22.712], [-14.171, -13.68, 22.712], [-14.171, -7.517, 22.712], [-18.794, -10.598, 22.712], [-16.482, -9.058, 22.712], [-11.86, -12.139, 22.712], [-11.86, -5.976, 22.712]]}, "structure_relaxed_by_DFT": {"cell_angstrom": [[-9.244, 0.0, 0.0], [-4.622, -9.244, 0.0], [0.0, 0.0, 28.212]], "elements": ["Br", "Br", "Br", "Br", "K", "K", "K", "K", "Br", "Br", "Br", "Br", "K", "K", "K", "K", "Br", "Br", "Br", "Br", "K", "K", "K", "K", "Al", "Al", "Al", "Al", "Al", "Al", "Al", "Al", "Al", "Sc", "Sc", "Sc", "Al", "Al", "Al", "Al", "Al", "Al", "Al", "Al", "Al", "Sc", "Sc", "Sc", "Al", "Al", "Al", "Al", "Al", "Al", "Al", "Al", "Al", "Sc", "Sc", "Sc", "Al", "Al", "Al", "Al", "Al", "Al", "Al", "Al", "Al", "Sc", "Sc", "Sc"], "positions_angstrom": [[-6.933, -2.315, 5.5], [-2.311, -2.315, 5.5], [-6.933, -6.937, 5.5], [-11.555, -6.937, 5.5], [-9.242, -4.628, 5.517], [-4.62, -4.628, 5.517], [-4.62, -0.006, 5.517], [-9.242, -0.006, 5.517], [-9.244, -4.622, 8.8], [-4.622, -4.622, 8.8], [-4.622, 0.0, 8.8], [0.0, 0.0, 8.8], [-6.933, -2.311, 8.8], [-2.311, -2.311, 8.8], [-6.933, -6.933, 8.8], [-11.555, -6.933, 8.8], [-6.89, -2.386, 12.412], [-2.336, -2.244, 11.941], [-6.95, -6.925, 11.944], [-11.512, -6.715, 12.409], [-9.226, -4.54, 12.041], [-4.629, -4.607, 12.041], [-9.26, -9.19, 12.121], [-13.855, -9.195, 12.159], [-16.45, -12.162, 15.339], [-16.45, -6.012, 15.363], [-11.838, -9.094, 15.473], [-14.059, -10.785, 15.552], [-18.663, -13.898, 15.564], [-9.409, -7.744, 15.591], [-14.047, -13.527, 15.561], [-14.057, -7.392, 15.553], [-18.653, -10.432, 15.591], [-16.267, -9.086, 15.613], [-11.636, -12.138, 15.324], [-11.636, -6.048, 15.339], [-17.942, -9.088, 17.932], [-13.308, -12.178, 17.874], [-13.306, -5.997, 17.877], [-15.654, -7.435, 17.873], [-11.055, -10.547, 17.833], [-15.67, -13.629, 17.815], [-15.654, -10.738, 17.872], [-20.292, -13.79, 17.814], [-11.054, -7.63, 17.835], [-8.784, -6.013, 17.932], [-13.415, -9.087, 17.96], [-18.026, -12.162, 17.929], [-14.95, -9.086, 20.278], [-19.572, -12.168, 20.278], [-10.328, -6.005, 20.278], [-17.261, -10.627, 20.278], [-12.638, -13.708, 20.278], [-12.638, -7.546, 20.278], [-17.261, -7.546, 20.278], [-12.638, -10.627, 20.278], [-17.261, -13.708, 20.278], [-14.95, -12.168, 20.278], [-14.95, -6.005, 20.278], [-10.328, -9.086, 20.278], [-16.49, -12.168, 22.634], [-16.49, -6.005, 22.634], [-11.868, -9.086, 22.634], [-14.179, -10.627, 22.634], [-18.801, -13.708, 22.634], [-9.557, -7.546, 22.634], [-14.179, -13.708, 22.634], [-14.179, -7.546, 22.634], [-18.801, -10.627, 22.634], [-16.49, -9.086, 22.634], [-11.868, -12.168, 22.634], [-11.868, -6.005, 22.634]]}, "notes_on_the_results": {"warnings": ["The ceramic's top, from which the height is taken, is at its highest Br, and 0.33 Å above the bare face's. Of the atoms in its outer 1 Å, 2 of 4 Br have risen by 0.33 Å, 1 of 4 K has risen by 0.12 Å and 2 of 4 Br have sunk by 0.14 Å. The rest have kept their heights within 0.1 Å."]}, "run_times": ["search of a film's placings with PET-MAD (72 atoms): 59 s on 16 vCPUs (AMD EPYC).", "r²SCAN+rVV10 relaxation of a slab, 5 runs (24 to 72 atoms): 19 to 72 s each on 16 vCPUs (AMD EPYC).", "r²SCAN+rVV10 relaxation of a joined cell (72 atoms): 182 s on 16 vCPUs (Intel Xeon).", "r²SCAN+rVV10 relaxation of a bare slab, 2 runs (24 atoms): 61 to 92 s each on 16 vCPUs (Intel Xeon).", "r²SCAN+rVV10 relaxation of a bare film in the DFT code, 2 runs (48 atoms): 63 to 126 s each on 16 vCPUs (Intel Xeon).", "r²SCAN+rVV10 single point of a crystal (2 atoms): 8 s on 16 vCPUs (Intel Xeon).", "HSE06 single point of a crystal (2 atoms): 5 s on 16 vCPUs (Intel Xeon).", "r²SCAN+rVV10 single point of a joined cell (72 atoms): 46 s on 16 vCPUs (Intel Xeon)."]}